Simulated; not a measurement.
{"formula": "CsCmTe4", "space_group": "P4/nbm", "property": "refractive index and optical absorption", "method": {"name": "r²SCAN+rVV10 by independent particles, moved to HSE06's gap, without excitons, local fields, phonons or spin–orbit coupling", "program": "dft", "known_error": "We have no test on magnets, and in our tests on 54 other crystals with direct gaps over 1.2 eV, it missed the refractive index measured below the gap by 3% on average."}, "notes": ["Spin–orbit coupling, which is left out, narrows the band gap by an estimated 0.08 eV, and may move the onsets by as much.", "The onsets share the error of HSE06's gap. We have no test on such magnets, and in our tests on four magnetic dioxides of actinides HSE06 missed the measured gap by 0.3 eV on average.", "The remaining notes are on the crystal's structure and ground state.", "Nearly all the compounds of Cm from which the hull is built are copies of like elements' compounds, so a missing competing phase is likelier than usual.", "Without spin–orbit coupling, a narrow gap in r²SCAN+rVV10 of a compound of Sb, Te, Hg or Tl can be too wide as well as too narrow.", "r²SCAN+rVV10 can choose the wrong magnetic order, or give one to a crystal that really has none."], "caution": "Some of these results are doubtful; see the notes after them.", "structure": {"origin_choice": 2, "cell": {"a": 6.906, "c": 9.439}, "sites": [["Cs", "2a", 0.25, 0.25, 0], ["Cm", "2b", 0.25, 0.25, 0.5], ["Te", "8m", 0.1067, 0.8933, 0.3035]], "relaxed_in": "r²SCAN+rVV10", "starting_structure": "a guess, made by putting other elements into another crystal's structure, with its cell estimated from like compounds, by learned potentials and a fit to DFT's volumes"}, "values": {"refractive_index_at_long_wavelengths": 3.02, "electronic_permittivity": 9.13, "refractive_index_at_589_nm": 3.76, "refractive_index_at_589_nm_by_polarisation": {"across c": 4.25, "along c": 2.56}, "birefringence_at_long_wavelengths": 0.845, "birefringence_at_589_nm": 1.71, "abbe_number": null, "onset_of_direct_absorption_at_1_per_μm_eV": 1.66, "onset_above_band_gap_eV": 0.84, "onset_of_direct_absorption_at_10_per_μm_eV": 1.84, "direct_absorption_at_589_nm_per_μm": 19, "efficiency_of_an_ideal_solar_cell_0.5_μm_thick_by_direct_absorption_percent": 13.4}, "ground_state": {"method": "r²SCAN+rVV10", "program": "dft", "energy_above_hull_meV_per_atom": 0, "magnetic_order": "antiferromagnetic"}, "notes_on_the_results": {"notes": ["Every transition is moved up by 0.27 eV, which makes the least direct gap 0.99 eV, as in HSE06. The band gap in HSE06 is 0.82 eV, and without phonons nothing is absorbed between the two.", "The transition across r²SCAN+rVV10's least direct gap is forbidden or nearly so: its Kane energy 2|p|²/m is under 0.01 eV. The first transition at that point whose mean Kane energy is 1 eV or more lies 1.36 eV higher.", "Direct absorption that is under 1 per μm, but can still matter in a thick piece, begins at the least direct gap of 0.99 eV.", "Some polarisation reaches 1 per μm at 1.58 eV, and at 1.76 eV all of them do, a spread of 0.18 eV. By axis, it is first reached at 1.65 eV across c and 1.76 eV along c.", "Up to 8 eV, the mean ε₂, smoothed by 0.1 eV, has peaks of 12 at 3.0 eV and 7.8 at 5.4 eV.", "Light of 589 nm lies above the direct gap, so the index there is the real part of a complex one, which we haven't tested and which can change fast with the wavelength. The mean index doesn't rise from 656 nm to 486, where it is 3.82 and 3.55, so it has no Abbe number.", "Sunlight (AM1.5G) offers 53.1 mA/cm² above the band gap of 0.82 eV, of which a film 500 nm thick on a mirror, with no reflection at its front, absorbs 27.8 by direct transitions. With only the radiative loss of a perfect absorber with that gap, a film's efficiency would be 13.4%.", "In a magnet one shift for all transitions is crude, and those within an ion's own shell, which colour many such crystals, are missing. Local fields, which are strong in a molecule or a molecular ion, would lower the index most along its bonds, and can halve the birefringence. If p, d or f levels of Cm and Te form a band edge, spin–orbit coupling mixes them, which can brighten a weak or forbidden transition, though not one that parity forbids, and can shrink the spread between polarisations. r²SCAN+rVV10 misplaces the f levels of Cm, so the transitions from or to them are unreliable.", "The order of its spins splits polarisations that the given structure makes alike, so the spread of the onsets is unsure, and the birefringence may owe something to that order.", "The remaining notes are on the crystal's structure and ground state.", "The ground state's band edges weren't searched for again with spin–orbit coupling, so its gap with that may be too wide."]}, "run_times": {"this_property": ["HSE06 single point with band energies, 2 runs (24 atoms, 8 k-points, bands at 4 k-points, spin-polarised): 13 to 17 min each on 32 vCPUs (Intel Xeon).", "PBEsol+U single point, 2 runs (24 atoms, 4 k-points, spin-polarised): 49 to 52 s each on 4 vCPUs (Intel Xeon).", "PBEsol+U search for the lowest filling of the orbitals (24 atoms, 4 k-points, spin-polarised, light settings): 35 s on 4 vCPUs (Intel Xeon).", "r²SCAN+rVV10 single point with independent-particle optics, 2 runs (24 atoms, 48 k-points, spin-polarised): 3.0 min (1 k-point for the optics, 89 empty bands) and 2.9 h (199 empty bands, k·p interpolation between the k-points) on 16 vCPUs (Intel Xeon).", "Together these used 64 vCPU-hours."]}}